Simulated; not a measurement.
{"title": "Selective deposition: binding and first reactions of SiMe₃(NMe₂) [(dimethylamino)trimethylsilane] on bare W(110)", "notation": "A star marks what is bound to the surface. Me is methyl and NMe₂ is dimethylamido.", "series": [{"series": "Selective deposition: SiMe₃(NMe₂) [(dimethylamino)trimethylsilane] on each surface", "what_changes": "the surface"}, {"series": "Selective deposition: each inhibitor on bare W(110)", "what_changes": "the inhibitor"}], "method": {"slab": "The slab was cut from the bulk crystal, with 4 atomic layers. The lowest 2 are held at the bulk's places. For this record DFT relaxed all but the 32 held atoms of the slab's 64 (W₆₄), in a periodic cell of 10.95 by 10.95 Å at 109° (1.13 nm²) that is 27.5 Å high.", "dft": "Plane-wave PAW DFT, with a cutoff of 510 eV (around which the plane waves fade out), a 3×3 mesh of k-points centred on Γ, Gaussian smearing of 0.2 eV and a dipole correction. Each gas is one molecule in a box, at the same cutoff. Structures were converged on r²SCAN+rVV10's own forces, to 0.03 eV/Å unless a doubt says otherwise, by our optimiser, in which a learned potential only chooses the next point. Each energy is then a single point with a search for lower electronic states, magnetic ones included. The values in optB88-vdW, rev-vdW-DF2 and RPBE are such single points on r²SCAN+rVV10's structures, and not those methods' own minima or saddles. RPBE has no dispersion term, so can put a state that dispersion binds, as it does a large adsorbed molecule, far too high.", "search_for_poses": "Poses of the whole molecule were proposed by the learned potential PET-MAD-S 1.6.0 and another learned potential, from 240 starts and by brief heating. DFT relaxed 6 of the lowest. The bound state is the lowest that stayed whole, of those and of the reactions' own starts, and a lower one may exist.", "search_for_reactions": "The sorts of reaction were chosen by rule, from the molecule's groups and the face's sites. Each was searched with the potential PET-MAD (PET-MAD-S 1.6, learned from r²SCAN without spin), with D3(BJ) added, from many docked starts at a few sites of each kind and from the lowest poses, by climbing from half-made bonds and by driving them. DFT followed the likeliest paths of the likeliest sorts, going by their tops and by how firmly their products are held. A product is its own path's, where one was joined, and a lower one may lie at another site. A saddle has a negative curvature in DFT, and was followed down on both sides. No barrier was searched for between the gas, the bound state and a path's own start. A lower path, or another reaction altogether, may exist.", "warnings": "The optimiser's points go through the program's interface for dynamics, which can warn of a trajectory's energy whenever the search jumps to an unrelated structure. A real change of electronic state at a given structure shows against its single point, and is then listed as a doubt.", "states": "All of these are r²SCAN+rVV10's, unless a key names another method. An atom's number is its place in the cell, and a bonded neighbour is any atom within about 1.3 times the sum of the covalent radii, which at a saddle can be a mere contact. Energies count from the surface before the step, with any arriving gas far away. An imaginary wavenumber is from DFT's curvature along a direction that the optimiser's model gave, so its size is a lower limit. Where a molecule has no bound empty level, its LUMO is a state of its box. A d band's centre is taken from 10 eV below the Fermi level to 5 eV above. The dipole is the whole cell's, and is positive where its positive end is on top. Lists of vibrations hold the other atoms still, and so can give a smaller imaginary one. Positions are those of the molecule and the atoms that hold it, with the vacuum along +z."}, "known_errors": ["This method's transition states missed our check against measurements: r²SCAN+rVV10 put 18 of 19, mostly of small molecules on silicon and metals, lower against the gas than experiments do, and was off by 0.38 eV on average (76% of their mean size, or 3.7 decades in a rate at 250 °C), and rev-vdW-DF2 by 0.30 eV (59%). A second check judged r²SCAN+rVV10's mean errors by pass marks that we fixed beforehand. Its measurements are mostly of small molecules, and its desorptions mostly of weakly bound ones, near 200 K. The 55 free-energy barriers to desorption from metals were 22% off, mostly too high, which passes, but is no better than guessing one value for all (rev-vdW-DF2 was 30% off, mostly too low, and misses). Without Au and Ag r²SCAN+rVV10's error is 32%, which would miss. The 31 on bare oxides and graphite were 18% off, which passes (rev-vdW-DF2 was 29% off, and misses). The 20 prefactors of desorption were 1.5 decades off, mostly too high, which only just passes, but is no better than guessing one value for all. The 16 free-energy barriers to a first reaction on metals were 26% off, mostly too low, which misses (rev-vdW-DF2 was 26% off, mostly too low, and misses). The 14 free-energy barriers to a layer's decomposition on metals were 51% off, mostly too high, which misses, and is no better than guessing one value for all (rev-vdW-DF2 was 50% off, and misses). The worst was four times too high, in a perfect layer that left its fragments no free site, and 3 more layers gave no value. The 10 chances that a precursor reacts at a collision were 4.2 decades off, too high in 8, which misses, and is no better than guessing one value for all (rev-vdW-DF2 was 4.0 decades off, too high in 8, and misses). About half of those references are our estimates from the dose that saturates a face, whereas the calculation is for its best site. The 12 chances that H₂ or CH₄ reacts at a collision with a metal were 1.6 decades off, too high in 12, which passes (rev-vdW-DF2 was 1.0 decades off, too high in 10, and passes). The 43 full layers' densities were 27% off, which misses. On metals the outcome was right for 42 of 43 molecules that react on heating, and 18 of 27 that leave whole, which misses. Another 5 of its slowest cases hadn't ended. No rate was checked for a precursor of Mo, Ru or Hf, on a native oxide, or for any precursor on a layer.", "In r²SCAN+rVV10, 39 bound states moved by 0.02 eV on average (1% of the binding), and by 0.2 eV at most. The tops of 34 fastest reactions moved by 0.11 eV (11% of the barrier): four were lower by 0.1 to 0.5 eV, and three were higher, the worst by 0.8 and 1.2 eV. Once a slower reaction's top fell by 0.5 eV, which made it the fastest. Both searches share their potentials and their rules for sites, so they can miss the same path.", "Outside the rates, energies are electronic ones, extrapolated to no smearing, with no zero-point, thermal or entropy terms and no spin–orbit coupling. They hold for this slab and coverage, and the slab's size wasn't varied for this case.", "The face is one ideal slab, without steps, defects or impurities other than any that its description names, and it carries one such molecule in each cell.", "These are calculated steps on ideal slabs, and no forecast of whether or where a film grows, even where the methods agree. A rule that we built on such steps called 22 of 50 published cases of selective deposition rightly (44%), where always saying “no selectivity” gets 25."], "binding": {"value": {"quantity": "adsorption energy, which is negative where it binds. With its sign turned it's the barrier to desorption, if none lies in the way of adsorption", "eV": {"r²SCAN+rVV10": -1.38, "optB88-vdW": -1.14, "rev-vdW-DF2": -1.11, "RPBE": 0.54}, "agreement": "The slab's 3 methods with dispersion agree on the sign, and span 0.27 eV, or 20% of r²SCAN+rVV10's value. RPBE, without dispersion, has the opposite sign to r²SCAN+rVV10."}, "relaxed_poses_above_the_lowest_in_r²SCAN+rVV10_eV": "0.00, 0.00, 0.06, 0.06, 0.48, 0.48. These are the relaxations' own energies, before any search for a lower magnetic state.", "held_by": "1 bond between its N and the face's W", "shortest_distances_Å": {"its N to the face's W": 2.41}, "its_most_stretched_bond": "Si–N, by 6%", "states": {"the surface alone": {"bonded_neighbours_Å": {"W62": "10 W at 2.68 to 3.16", "W63": "10 W at 2.68 to 3.16"}, "bader_charges_e": {"W62": -0.06, "W63": -0.06}, "work_function_eV": 4.99, "d_band_centres_from_the_fermi_level_eV": {"W62": -0.2, "W63": -0.2}, "dipole_e_Å": 0.06}, "the free molecule": {"bonded_neighbours_Å": {"Si65": "N79 1.73, C66 1.87, C70 1.87, C74 1.88", "N79": "C78 1.45, C80 1.45, Si65 1.73", "H86": "C80 1.10"}, "bader_charges_e": {"Si65": 3.02, "N79": -1.51, "H86": -0.01}, "homo_lumo_gap_eV": {"r²SCAN+rVV10": 4.76}}, "the bound molecule": {"bonded_neighbours_Å": {"W62": "N79 2.41, 10 W at 2.74 to 3.19", "W63": "10 W at 2.66 to 3.20", "Si65": "N79 1.83, C74 1.86, C66 1.86, C70 1.88", "N79": "C80 1.48, C78 1.48, Si65 1.83, W62 2.41", "H86": "C80 1.11"}, "bader_charges_e": {"W62": 0.2, "W63": -0.04, "Si65": 2.98, "N79": -1.44, "H86": -0.02, "sum over the atoms from the gas": -0.08}, "work_function_eV": 3.5, "dipole_e_Å": 0.99}}, "vibrations": {"method": "r²SCAN+rVV10, harmonic, with imaginary wavenumbers written as negative", "moving_atoms": "C5H15NSi", "zero_point_energy_less_the_reactants_eV": -0.0, "wavenumbers_per_cm": [3114, 3111, 3109, 3102, 3102, 3095, 3029, 3028, 3022, 2996, 2994, 2876, 2868, 2817, 2810, 1506, 1496, 1461, 1458, 1448, 1446, 1440, 1426, 1408, 1403, 1396, 1379, 1277, 1264, 1260, 1219, 1138, 1107, 1067, 1009, 897, 847, 842, 808, 761, 753, 689, 680, 655, 653, 579, 465, 385, 364, 341, 329, 275, 260, 257, 233, 211, 206, 183, 166, 140, 139, 86, 77, 62, 43, 36]}, "positions_Å": "W62 0.00 7.74 12.78; W63 -0.91 10.35 12.63; Si65 0.92 7.10 16.19; C66 2.63 7.77 15.92; H67 2.68 8.86 15.84; H68 3.25 7.47 16.77; H69 3.13 7.34 15.04; C70 0.48 7.42 17.98; H71 1.22 6.90 18.59; H72 -0.50 7.04 18.27; H73 0.53 8.48 18.26; C74 0.85 5.26 15.93; H75 -0.16 4.85 15.87; H76 1.34 4.78 16.79; H77 1.41 4.92 15.05; C78 -1.67 7.48 15.53; N79 -0.32 7.97 15.16; C80 -0.31 9.41 15.53; H81 -1.77 6.41 15.33; H82 -2.44 8.03 14.96; H83 -1.89 7.67 16.59; H84 0.66 9.86 15.33; H85 -0.57 9.55 16.58; H86 -1.09 9.95 14.95"}, "reactions": [{"sort": "scission of one of its C–H bonds", "equation": "SiMe₃(NMe₂) → C₅H₁₄NSi* + H*, by C–H scission", "reacting_bonds": {"where_the_path's_search_began": "at a C bonded to three H and one Si, over one W atom", "bonds_to_break": ["C66–H67"], "pairs_that_the_search_drew_together": ["H67–W49", "C66–W49"]}, "outcome": "One saddle was found on the path. The product has a lower form, which a learned potential found and DFT relaxed, and the way to it wasn't calculated. The reaction energy is that form's.", "values": [{"quantity": "barrier, from the bound molecule to the highest saddle", "eV": {"r²SCAN+rVV10": 0.32, "optB88-vdW": 0.43, "rev-vdW-DF2": 0.34, "RPBE": 0.53}, "agreement": "The slab's 3 methods with dispersion span 0.11 eV, or 34% of r²SCAN+rVV10's value."}, {"quantity": "energy of the highest saddle, from the reactants apart", "eV": {"r²SCAN+rVV10": -1.06, "optB88-vdW": -0.7, "rev-vdW-DF2": -0.77, "RPBE": 1.07}, "agreement": "The slab's 3 methods with dispersion agree on the sign, and span 0.36 eV, or 34% of r²SCAN+rVV10's value. RPBE, without dispersion, has the opposite sign to r²SCAN+rVV10."}, {"quantity": "reaction energy with all the products on the surface, from the reactants apart", "eV": {"r²SCAN+rVV10": -2.61, "optB88-vdW": -2.03, "rev-vdW-DF2": -2.16, "RPBE": -0.3}, "agreement": "The slab's 3 methods with dispersion agree on the sign, and span 0.58 eV, or 22% of r²SCAN+rVV10's value. RPBE, without dispersion, has the same sign as r²SCAN+rVV10."}], "states": [{"state": "the path's start", "is": "a minimum", "energy_eV": -1.37, "lengths_Å": {"C66–H67": 1.11, "H67–W49": 2.33, "C66–W49": 3.12}, "bonded_neighbours_Å": {"W49": "10 W at 2.68 to 3.19", "C66": "H69 1.09, H68 1.10, H67 1.11, Si65 1.86", "H67": "C66 1.11"}, "bader_charges_e": {"W49": -0.01, "C66": -0.8, "H67": -0.03, "sum over the atoms from the gas": -0.08}, "work_function_eV": 3.5, "dipole_e_Å": 0.99, "other_bonds_since_the_reactants": "W52–N79 formed"}, {"state": "the saddle", "is": "a saddle", "energy_eV": -1.06, "lengths_Å": {"C66–H67": 1.39, "H67–W49": 1.84, "C66–W49": 2.43}, "imaginary_wavenumber_per_cm": 943, "bonded_neighbours_Å": {"W49": "H67 1.84, C66 2.43, 10 W at 2.75 to 3.20", "C66": "H69 1.10, H68 1.10, H67 1.39, Si65 1.86, W49 2.43", "H67": "C66 1.39, W49 1.84"}, "bader_charges_e": {"W49": 0.22, "C66": -1.01, "H67": -0.1, "sum over the atoms from the gas": -0.38}, "work_function_eV": 3.58, "dipole_e_Å": 0.94, "other_bonds_since_the_reactants": "W52–N79 formed"}, {"state": "the path's end", "is": "a minimum", "energy_eV": -2.05, "lengths_Å": {"C66–H67": 2.43, "H67–W49": 2.08, "C66–W49": 2.22}, "bonded_neighbours_Å": {"W49": "H67 2.08, C66 2.22, 10 W at 2.74 to 3.24", "C66": "H69 1.10, H68 1.10, Si65 1.82, W49 2.22", "H67": "W50 1.88, W54 1.94, W49 2.08"}, "bader_charges_e": {"W49": 0.44, "C66": -1.19, "H67": -0.48, "sum over the atoms from the gas": -0.97}, "work_function_eV": 3.73, "dipole_e_Å": 0.84, "other_bonds_since_the_reactants": "W50–H67, W52–N79 and W54–H67 formed"}, {"state": "the settled product", "bonded_neighbours_Å": {"W49": "H69 2.01, C66 2.43, 10 W at 2.67 to 3.15", "C66": "H68 1.13, H69 1.16, Si65 1.90, W64 2.33, W61 2.33, W49 2.43", "H67": "W54 1.92, W55 2.03, W50 2.05"}, "bader_charges_e": {"W49": 0.11, "C66": -1.29, "H67": -0.51}, "work_function_eV": 3.62, "dipole_e_Å": 0.91}], "vibrations_at_its_top": {"method": "r²SCAN+rVV10, harmonic, with imaginary wavenumbers written as negative", "moving_atoms": "C5H15NSiW", "zero_point_energy_less_the_reactants_eV": -0.12, "wavenumbers_per_cm": [3106, 3102, 3087, 3085, 3080, 3044, 3019, 3014, 3006, 3003, 2975, 2934, 2868, 2810, 1718, 1497, 1481, 1463, 1460, 1452, 1446, 1434, 1424, 1396, 1384, 1372, 1274, 1267, 1226, 1153, 1113, 1109, 1083, 1051, 1013, 899, 828, 804, 770, 737, 718, 682, 657, 640, 596, 501, 475, 366, 358, 347, 324, 316, 299, 260, 245, 222, 212, 190, 169, 160, 151, 138, 125, 120, 103, 78, 69, 51, -948]}, "positions_Å": {"the saddle": "W49 3.68 5.18 12.75; W52 4.57 2.57 12.77; Si65 3.51 3.67 15.81; C66 3.63 5.41 15.17; H67 3.56 6.35 14.16; H68 2.78 5.89 15.67; H69 4.54 5.86 15.61; C70 1.82 2.89 15.73; H71 1.05 3.66 15.72; H72 1.67 2.27 16.62; H73 1.59 2.19 14.90; C74 3.89 3.81 17.65; H75 3.96 2.85 18.16; H76 3.06 4.36 18.11; H77 4.80 4.38 17.85; C78 6.10 2.99 15.56; N79 4.76 2.54 15.10; C80 4.56 1.18 15.66; H81 6.28 4.03 15.30; H82 6.88 2.36 15.08; H83 6.22 2.85 16.64; H84 3.59 0.79 15.38; H85 4.67 1.19 16.75; H86 5.33 0.51 15.25", "the settled product": "W49 3.67 5.15 12.63; W50 2.72 7.75 12.65; W52 4.60 2.54 12.81; W54 5.49 7.73 12.64; W55 4.56 10.33 12.66; W61 0.88 5.18 12.67; W64 1.84 2.60 12.67; Si65 2.78 2.97 15.64; C66 2.20 4.20 14.31; H67 4.21 8.64 13.73; H68 1.37 4.78 14.80; H69 3.10 4.91 14.54; C70 1.77 1.47 16.08; H71 0.71 1.76 16.06; H72 2.02 1.16 17.10; H73 1.87 0.61 15.41; C74 2.82 3.98 17.22; H75 3.29 3.44 18.04; H76 1.78 4.17 17.52; H77 3.32 4.94 17.11; C78 5.47 3.52 15.78; N79 4.50 2.56 15.18; C80 4.86 1.23 15.76; H81 5.25 4.54 15.45; H82 6.48 3.27 15.44; H83 5.44 3.47 16.87; H84 4.21 0.45 15.36; H85 4.77 1.25 16.85; H86 5.89 1.00 15.50"}}, {"sort": "scission of its Si–NMe₂ bond", "equation": "SiMe₃(NMe₂) → SiMe₃* + NMe₂*", "reacting_bonds": {"where_the_product's_search_began": "with only the ligand brought to a W atom bonded to ten W", "bonds_to_break": ["Si65–N79"], "pairs_that_the_search_drew_together": ["N79–W62"]}, "outcome": "No path for this step was found, so the barrier is unknown. The search ended thus: “It reacted in another way first.” The product is the lowest that a separate search with the potential found, relaxed by DFT.", "doubts": ["Some of these results are doubtful; see the notes after them."], "values": [{"quantity": "reaction energy with all the products on the surface, from the reactants apart", "eV": {"r²SCAN+rVV10": -2.57, "optB88-vdW": -2.04, "rev-vdW-DF2": -2.18, "RPBE": -0.32}, "agreement": "The slab's 3 methods with dispersion agree on the sign, and span 0.53 eV, or 21% of r²SCAN+rVV10's value. RPBE, without dispersion, has the same sign as r²SCAN+rVV10."}], "states": [{"state": "the surface after the step", "is": "a minimum", "energy_eV": -2.57, "lengths_Å": {"Si65–N79": 5.34, "N79–W62": 2.21}, "bonded_neighbours_Å": {"W62": "N79 2.21, 10 W at 2.69 to 3.19", "Si65": "C74 1.90, C66 1.92, C70 1.92, W58 2.62, W59 2.76, W54 2.77", "N79": "C78 1.47, C80 1.47, W62 2.21, W50 2.21"}, "bader_charges_e": {"W62": 0.26, "Si65": 1.83, "N79": -1.19, "sum over the atoms from the gas": -0.96}, "work_function_eV": 3.7, "dipole_e_Å": 0.86, "other_bonds_since_the_reactants": "W50–N79, W54–Si65, W54–C70, W54–H73, W58–Si65, W59–Si65, W59–C66 and W59–H67 formed"}], "notes_on_the_results": {"doubts": ["In the surface after the step the molecule comes within 2.4 Å of its periodic image, so the values are those of a crowded layer."]}}], "rates": {"about": "Rates are by transition-state theory, from each named method's energies on r²SCAN+rVV10's structures, with a value for each temperature. The spread is the range of the methods' logarithms. rev-vdW-DF2 and optB88-vdW are close kin, so their agreement shows little. Gases are ideal, with their translation, rigid rotation, symmetry number and spin. Calculated vibrations are r²SCAN+rVV10's harmonic ones, of the whole molecule and of the surface's light atoms that it engages. A small imaginary one counts as real, and any under 50 cm⁻¹ is raised to that. Estimated vibrations come from a rule of ours, which turns a gas's rigid motions into soft vibrations and is fitted to calculated ones, so their prefactors are only typical ones. On 919 calculated states, most of them outside that fit, it misses the free energy's thermal part by 12% on average (about 13-fold in a rate at 280 °C), and by far more with bulky ligands, so it's shifted to match a like calculated state where there is one. Every site is taken to cover 0.2 nm², to match the calculated one, to ignore its neighbours and to trap each molecule that strikes it while it's empty. Desorption follows from that by detailed balance. “At once” marks a constant over kT/h, about 10¹³ s⁻¹, where this theory fails and no spread is given. A reaction's rate is how fast an unreacted site is converted for good, if that were its only reaction. A product can fall back until its by-product leaves, or until a further step uses it up, which is assumed to take a second. Only the time that a site spends unreacted is counted, so a rate can exceed that step's. An H atom that splits off an arriving molecule on a metal is assumed not to return. The rate includes the wait for a molecule, so it can't exceed the collisions, and methods that all reach that limit may still differ on the barrier. Tunnelling, other conformers and a weakly bound molecule's free gliding are left out, so the spread isn't the whole error. These are single steps on an ideal face, and not rates of growth.", "celsius": [150, 250, 350, 450], "gas_pressure_Pa": 10, "log10_collisions_with_a_site_per_second": [4.4, 4.3, 4.3, 4.3], "the_whole_molecule": {"vibrations": "calculated", "entropy_of_adsorption_J_per_mol_K_at_250_C_and_1_bar": -209, "desorption": {"log10_prefactor_per_second_at_250_C": 19.1, "arrhenius_activation_energy_eV_at_250_C": {"r²SCAN+rVV10": 1.33, "rev-vdW-DF2": 1.06, "optB88-vdW": 1.09}, "log10_rate_constant_per_second": {"r²SCAN+rVV10": [3.1, 6.2, 8.3, 9.7], "rev-vdW-DF2": [6.4, 8.8, 10.5, 11.6], "optB88-vdW": [6.1, 8.6, 10.2, 11.4], "spread": [3.3, 2.6, 2.2, 1.9]}}, "log10_share_of_sites_taken_if_it_did_not_react": {"r²SCAN+rVV10": [0.0, -1.9, -4.0, -5.4], "rev-vdW-DF2": [-2.0, -4.5, -6.2, -7.4], "optB88-vdW": [-1.7, -4.2, -5.9, -7.2], "spread": [2.0, 2.6, 2.2, 2.0]}}, "reactions": [{"equation": "SiMe₃(NMe₂) → C₅H₁₄NSi* + H*, by C–H scission", "note": "By r²SCAN+rVV10 at 450 °C its H could return within a second, so its rate holds only if that H is carried off.", "vibrations": "calculated", "over_its_transition_state_from_the_bound_molecule": {"log10_prefactor_per_second_at_250_C": 12.1, "arrhenius_activation_energy_eV_at_250_C": {"r²SCAN+rVV10": 0.21, "rev-vdW-DF2": 0.23, "optB88-vdW": 0.32}, "log10_rate_constant_per_second": {"r²SCAN+rVV10": [9.6, 10.0, 10.4, 10.6], "rev-vdW-DF2": [9.3, 9.8, 10.2, 10.5], "optB88-vdW": [8.2, 8.9, 9.4, 9.8], "spread": [1.4, 1.1, 1.0, 0.8]}}, "log10_reverse_rate_constant_per_second": {"r²SCAN+rVV10": [-5.1, -1.4, 1.0, 2.8], "rev-vdW-DF2": [-3.2, 0.0, 2.2, 3.8], "optB88-vdW": [-2.4, 0.7, 2.8, 4.3], "spread": [2.7, 2.1, 1.8, 1.5]}, "log10_chance_that_a_colliding_molecule_reacts_before_it_leaves": {"r²SCAN+rVV10": [0.0, 0.0, 0.0, -0.1], "rev-vdW-DF2": [0.0, 0.0, -0.5, -1.2], "optB88-vdW": [0.0, -0.2, -0.9, -1.6], "spread": [0.0, 0.2, 0.9, 1.5]}, "log10_rate_per_site_per_second_if_it_were_the_only_reaction": {"r²SCAN+rVV10": [4.4, 4.3, 4.3, 4.2], "rev-vdW-DF2": [4.4, 4.3, 3.8, 3.1], "optB88-vdW": [4.4, 4.2, 3.4, 2.7], "spread": [0.0, 0.1, 0.9, 1.5]}}, {"equation": "SiMe₃(NMe₂) → SiMe₃* + NMe₂*", "note": "No path was found, so it has no rate."}]}, "run_times": ["placing of the adsorbate's starts, by geometry alone: 4 s on 4 vCPUs (AMD EPYC).", "relaxations with a learned potential, and not DFT, 2 runs (86 atoms): 2 to 44 s each on one shared H100.", "anneals by molecular dynamics, and relaxations with a learned potential, and not DFT, 3 runs (86 atoms): 34 to 68 s each on one shared H100.", "search for poses with the learned potential PET-MAD-S 1.6.0 and D3 (86 atoms): 1,052 s on 16 vCPUs (AMD EPYC).", "r²SCAN+rVV10 relaxation, with the learned potential PET-MAD choosing the steps, 10 runs (64 to 86 atoms): 89 to 425 s each on 16 vCPUs (AMD EPYC).", "r²SCAN+rVV10 single point, with a search for lower electronic states, 10 runs (64 to 86 atoms): 486 to 1,000 s each on 16 vCPUs (AMD EPYC).", "r²SCAN+rVV10 relaxation of a molecule in the DFT code, with the learned potential PET-MAD choosing the steps (22 atoms): 38 s on 8 vCPUs (AMD EPYC).", "r²SCAN+rVV10 single point of a molecule in the DFT code, with a search for lower electronic states (22 atoms): 36 s on 8 vCPUs (AMD EPYC).", "search for the step's paths with the learned potential PET-MAD and D3(BJ), 2 runs (86 atoms): 1,875 to 3,204 s each on 16 vCPUs (AMD EPYC).", "r²SCAN+rVV10 search for saddles and their ends in the DFT code, with the learned potential PET-MAD choosing the steps, 2 runs (86 atoms): 3,079 to 25,665 s each on 16 vCPUs (AMD EPYC).", "rev-vdW-DF2 single point, with a search for lower electronic states, 4 runs (64 to 86 atoms): 253 to 495 s each on 16 vCPUs (AMD EPYC, Intel Xeon).", "optB88-vdW single point, with a search for lower electronic states, 4 runs (64 to 86 atoms): 310 to 487 s each on 16 vCPUs (AMD EPYC, Intel Xeon).", "RPBE single point, with a search for lower electronic states, 4 runs (64 to 86 atoms): 242 to 449 s each on 16 vCPUs (AMD EPYC).", "rev-vdW-DF2 single point of a molecule in the DFT code, with a search for lower electronic states (22 atoms): 27 s on 8 vCPUs (AMD EPYC).", "optB88-vdW single point of a molecule in the DFT code, with a search for lower electronic states (22 atoms): 24 s on 8 vCPUs (AMD EPYC).", "RPBE single point of a molecule in the DFT code, with a search for lower electronic states (22 atoms): 15 s on 8 vCPUs (AMD EPYC).", "rev-vdW-DF2 single points on 3 structures in the DFT code, with a search for lower electronic states (86 atoms): 866 s on 16 vCPUs (AMD EPYC).", "optB88-vdW single points on 3 structures in the DFT code, with a search for lower electronic states (86 atoms): 890 s on 16 vCPUs (AMD EPYC).", "RPBE single points on 3 structures in the DFT code, with a search for lower electronic states (86 atoms): 816 s on 16 vCPUs (AMD EPYC).", "search for the lowest product with the learned potential PET-MAD and D3(BJ) (86 atoms): 418 s on 16 vCPUs (AMD EPYC).", "r²SCAN+rVV10 search near a path's top in the DFT code, with the learned potential PET-MAD choosing the steps, 2 runs (86 atoms): 1,218 to 1,873 s each on 16 vCPUs (AMD EPYC).", "r²SCAN+rVV10 force constants by finite differences in the DFT code, 7 runs (64 to 86 atoms): 369 to 5,523 s each on 16 vCPUs (AMD EPYC).", "r²SCAN+rVV10 force constants by finite differences in the DFT code (22 atoms): 1,002 s on 8 vCPUs (AMD EPYC)."]}